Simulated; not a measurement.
{"formula": "Fe2Ni3", "space_group": "Fdd2", "property": "relaxed structure and formation energy", "method": {"name": "r²SCAN", "program": "dft", "known_error": "On magnetic metals in our tests, it missed measured formation enthalpies by 0.08 eV per atom and volumes by 2% on average. Its competing phases and elements may have used any of our builds. Put on one zero, their energies agreed within 0.13 meV per atom in nine of ten, but about one magnetic run in fifty ended in another state."}, "notes": ["A learned potential took the relaxation's first steps, and DFT finished it. No distortion of lower symmetry was looked for, except any that an order of spins or orbitals brings, so the crystal may be unstable against one.", "The hull is built from a list of measured and predicted phases of these elements, in the same method. Most of those were relaxed by a learned potential and then loosely by DFT, which in a few left the potential's cell as it was.", "In our tests the cohesive energies of 22 transition metals missed by 0.4 eV per atom on average, and a compound carries its elements' errors in proportion.", "The states at the Fermi level are averaged over about 0.1 eV.", "A label such as Ni1 counts that element's sites, in the structure's order.", "The formation energy is relative to ferromagnetic bcc Fe and ferromagnetic fcc Ni.", "r²SCAN puts the magnetic metals Cr, Fe and Co too low in energy beside many of their compounds, so one that has been made can seem unstable, most of all where that element is among its competing phases. In our tests, the formation energies of CoSb, Co₂P, Zr₂Co, HfCo₂, FeGe, FeSi and Cr₃Si lay about 0.1 to 0.2 eV per atom above measured ones, but those of Pt's alloys with Cr or Fe (CrPt₃, FePt, FePt₃ and Fe₃Pt) lay about as far below.", "r²SCAN can give a metal moments that are too large, or that the real one lacks, and can choose the wrong order."], "values": {"formation_energy_eV_per_atom": -0.02, "energy_above_hull_meV_per_atom": 95, "cohesive_energy_eV_per_atom": 4.68, "band_gap_eV": 0.0, "states_at_fermi_level_per_eV_per_atom": 0.6, "unenhanced_sommerfeld_coefficient_mJ_per_K2_per_mol_of_atoms": 1.43, "density_g_per_cm3": 8.52, "volume_Å3_per_atom": 11.22, "magnetic_order": "ferromagnetic", "kind_of_order_is_decided_in_this_method": true, "net_moment_μB_per_formula_unit": 8.18, "dimensions_of_bonding": 3, "is_polar": true, "nearest_neighbours_Å": {"Fe–Ni": 2.38}, "neighbours": {"Fe": "9 Ni at 2.38 to 2.63 Å and 2 Fe at 2.59 Å", "Ni1": "6 Fe (2 at 2.39, 2 at 2.40 and 2 at 2.58 Å) and 6 Ni (2 at 2.45, 2 at 2.66 and 2 at 2.67 Å) [distorted anticuboctahedron]", "Ni2": "6 Fe at 2.38 to 2.63 Å and 6 Ni at 2.45 to 2.67 Å"}, "lowest_mixture_of_other_formulas": [{"formula": "FeNi", "space_group": "P4/mmm", "share_of_atoms": 0.6, "formation_energy_eV_per_atom": -0.105, "structure_is_from": "the Materials Project"}, {"formula": "FeNi3", "space_group": "Pm-3m", "share_of_atoms": 0.4, "formation_energy_eV_per_atom": -0.13, "structure_is_from": "the Materials Project"}], "energy_above_that_mixture_meV_per_atom": 95}, "measured": ["Measured on Fe0.4Ni0.6 (alloy, Fm-3m): saturation moment per atom 1.5 μB (magnetisation).", "Measured on Fe0.4Ni0.6 (alloy, Fm-3m): saturation moment per atom 1.45 μB."], "structure": {"cell": {"a": 8.454, "b": 11.992, "c": 4.428}, "sites": [["Fe", "16b", 0.0291, 0.1983, 0], ["Ni", "8a", 0, 0, 0.0578], ["Ni", "16b", 0.0457, 0.1013, 0.5313]], "relaxed_in": "r²SCAN", "before_relaxation": {"source": "a calculated one from the Alexandria database", "space_group": "Fdd2", "cell": {"a": 8.529, "b": 12.098, "c": 4.432}, "sites": [["Fe", "16b", 0.0278, 0.1987, 0], ["Ni", "8a", 0, 0, 0.0501], ["Ni", "16b", 0.0418, 0.101, 0.5269]]}}, "notes_on_the_results": {"notes": ["Another structure of this formula, one from Alexandria in space group C2/m, lies 54 meV per atom below the crystal. That structure has a formation energy of −0.074 eV per atom and 11.1 Å³ per atom, and is listed with 5 atoms in its primitive cell. On its own mesh of k-points, that structure's gap is zero in r²SCAN."]}, "run_times": {"relaxation_and_ground_state": ["The learned potential PET-OMat, first guess at the structure, which DFT may not use (10 atoms): 10 s on 4 vCPUs (AMD EPYC).", "r²SCAN single point, 5 runs (10 atoms): from 13 s (81 k-points, spin-polarised) to 37 s (480 k-points, spin-polarised, light settings) on 4 vCPUs (AMD EPYC), summing to 2.2 min.", "r²SCAN single point, 12 runs (spin-polarised): from 19 s (10 atoms, 480 k-points, light settings) to 69 s (20 atoms, 480 k-points) on 16 vCPUs, summing to 8.6 min.", "r²SCAN relaxation, 9 runs (spin-polarised): from 26 s (10 atoms, 324 k-points, 6 steps) to 3.2 min (20 atoms, 200 k-points, 10 steps) on 16 vCPUs, summing to 15 min.", "r²SCAN single point with band energies (10 atoms, 864 k-points, bands at 313 k-points, spin-polarised): 45 s on 16 vCPUs (AMD EPYC).", "Together these used 6.7 vCPU-hours."]}}